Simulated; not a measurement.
{"material": "amorphous Si₀.₉Y₀.₁O₁.₉₅ on Ge", "family": "amorphous insulators on silicon, germanium and other cubic channels", "design": {"channel": "Ge", "host": "Si", "guest": "Y", "share": 0.1, "nitrogen": 0}, "what": "one periodic stack of amorphous Si₀.₉Y₀.₁O₁.₉₅ and Ge(001), with two interfaces", "formula": "Y4Ge88O104Si41", "method": "A stack is periodic, with two abrupt interfaces on Ge(001), and has no native oxide, interlayer, hydrogen or fixed charge. The insulator has just enough extra anions to take the electrons of the faces' cut bonds. The insulator was melted and quenched between the faces by the learned potential PET-MAD, with every mass set to 25 u, under restraints that keep the channel whole, its back bonds free of anions, the anions apart and the film unpolarised. Then r²SCAN relaxed it for up to about eight steps at one k-point, with the channel's inner planes held, and lined up the two sides by the potentials at their atoms. The insulator's edges are medians over 6 cells of the glass alone, which PET-MAD quenched and r²SCAN relaxed. They are from PBE0 with 1/ε∞ of exact exchange, in one snapshot of PET-MAD's zero-point and 300 K vibrations. The channel's edges are HSE06's at r²SCAN's lattice, with the valence edge raised as spin–orbit coupling raises r²SCAN's. The code is our DFT code, but for the channel's lattice and spin–orbit shift and the glass's ε∞, which are VASP's.", "check_against_measurements": {"summary": "This method failed its check, against internal photoemission from one group on 12 channels and photoemission from seven groups on silicon. Between channels, a change in the insulator's conduction edge over the channel's valence edge was 0.68 eV off (root mean square), where 0.5 was allowed and predicting no change gives 0.70. A change of insulator was 0.69 eV off for electrons, against 0.64, and 0.87 for holes, against 0.92. Without silica, both were about twice as far off as predicting no change. Against internal photoemission, the conduction edges of insulators other than silica lay 0.5 eV too low on silicon, on average, and 0.5 eV too high on germanium. Barriers for holes were 0.7 eV too high on average, and Al₂O₃'s and HfO₂'s on silicon 0.9 to 2.3 eV too high. Nine of the alloy channels weren't compared, SiGe among them. The channel's gap, which the barrier for electrons subtracts, is unchecked, as are the density, the permittivity and the bonds.", "properties": {}}, "caveats": ["The potential feels no long-range field, and it sets where the ions near the interface end up, and so the interface's dipole. Melting eight pairs again in r²SCAN moved their mean barriers by up to 0.7 eV, and the standard errors leave that out.", "A stack has a gap if r²SCAN gives it over 0.3 eV at its one k-point. The others are averaged in, and the mean is unsound if they are the majority.", "By our own rule, a cell is partly crystallised if its cations' strongest Bragg peak is over half a perfect crystal's. Glassy ones have 0.15 to 0.4 of it, and some lie between.", "The hybrid's gaps of these glasses can miss those of real films by about 2 eV either way. Silica's is 9.9 eV against a measured 8.9 (Afanas'ev and Stesmans, 2000)."], "this_stack": {"electron_barrier_ev": 4.35, "hole_barrier_ev": 3.898, "r2scan_gap_at_one_k_point_ev": 0.086}, "mean_of_all_stacks": {"electron_barrier_ev": 4.234, "hole_barrier_ev": 4.007, "percent_with_a_gap": 60.0}, "partly_crystallised": false, "strongest_bragg_peak_of_the_cations": 0.19, "mean_atom_of_the_channel_faces": {"bonds_to_insulator_anions": 2.0, "bonds_to_insulator_cations": 0.0, "bonds_along_the_face": 0.0, "share_with_under_four_bonds": 0.062}, "largest_force_left_ev_angstrom": 0.032, "quench_ps": 13.8, "structure_from_learned_potential": {"lattice_angstrom": [[11.361, 0.0, 0.0], [0.0, 11.361, 0.0], [0.0, 0.0, 31.963]], "sites_fractional": [["Ge", 0.0163, 0.9833, 0.4529], ["Ge", 0.2755, 0.2728, 0.4459], ["Ge", 0.0095, 0.4746, 0.4519], ["Ge", 0.2805, 0.7632, 0.4459], ["Ge", 0.4841, 0.9737, 0.4368], ["Ge", 0.7674, 0.2908, 0.4491], ["Ge", 0.4809, 0.4784, 0.4435], ["Ge", 0.7885, 0.7859, 0.4512], ["Ge", 0.1328, 0.3747, 0.4002], ["Ge", 0.3751, 0.1262, 0.3995], ["Ge", 0.1345, 0.8698, 0.4017], ["Ge", 0.3778, 0.6218, 0.3995], ["Ge", 0.6267, 0.379, 0.3991], ["Ge", 0.8816, 0.127, 0.4102], ["Ge", 0.6405, 0.8721, 0.4001], ["Ge", 0.8899, 0.625, 0.4088], ["Ge", 0.0008, 0.2476, 0.359], ["Ge", 0.2485, 0.002, 0.356], ["Ge", 0.0018, 0.7489, 0.3583], ["Ge", 0.2506, 0.5023, 0.3555], ["Ge", 0.5031, 0.2498, 0.3558], ["Ge", 0.7587, 0.0078, 0.3584], ["Ge", 0.506, 0.7484, 0.3566], ["Ge", 0.7563, 0.5091, 0.3585], ["Ge", 0.125, 0.125, 0.311], ["Ge", 0.375, 0.375, 0.311], ["Ge", 0.125, 0.625, 0.311], ["Ge", 0.375, 0.875, 0.311], ["Ge", 0.625, 0.125, 0.311], ["Ge", 0.875, 0.375, 0.311], ["Ge", 0.625, 0.625, 0.311], ["Ge", 0.875, 0.875, 0.311], ["Ge", 0.0, 0.0, 0.2666], ["Ge", 0.25, 0.25, 0.2666], ["Ge", 0.0, 0.5, 0.2666], ["Ge", 0.25, 0.75, 0.2666], ["Ge", 0.5, 0.0, 0.2666], ["Ge", 0.75, 0.25, 0.2666], ["Ge", 0.5, 0.5, 0.2666], ["Ge", 0.75, 0.75, 0.2666], ["Ge", 0.125, 0.375, 0.2222], ["Ge", 0.375, 0.125, 0.2222], ["Ge", 0.125, 0.875, 0.2222], ["Ge", 0.375, 0.625, 0.2222], ["Ge", 0.625, 0.375, 0.2222], ["Ge", 0.875, 0.125, 0.2222], ["Ge", 0.625, 0.875, 0.2222], ["Ge", 0.875, 0.625, 0.2222], ["Ge", 0.0, 0.25, 0.1777], ["Ge", 0.25, 0.0, 0.1777], ["Ge", 0.0, 0.75, 0.1777], ["Ge", 0.25, 0.5, 0.1777], ["Ge", 0.5, 0.25, 0.1777], ["Ge", 0.75, 0.0, 0.1777], ["Ge", 0.5, 0.75, 0.1777], ["Ge", 0.75, 0.5, 0.1777], ["Ge", 0.125, 0.125, 0.1333], ["Ge", 0.375, 0.375, 0.1333], ["Ge", 0.125, 0.625, 0.1333], ["Ge", 0.375, 0.875, 0.1333], ["Ge", 0.625, 0.125, 0.1333], ["Ge", 0.875, 0.375, 0.1333], ["Ge", 0.625, 0.625, 0.1333], ["Ge", 0.875, 0.875, 0.1333], ["Ge", 0.0086, 0.9901, 0.0889], ["Ge", 0.2585, 0.2454, 0.0904], ["Ge", 0.9961, 0.5031, 0.0886], ["Ge", 0.2485, 0.7546, 0.0899], ["Ge", 0.5042, 0.9955, 0.0899], ["Ge", 0.7477, 0.2582, 0.0896], ["Ge", 0.5041, 0.496, 0.0891], ["Ge", 0.7576, 0.7462, 0.0878], ["Ge", 0.1339, 0.3788, 0.0511], ["Ge", 0.3701, 0.1066, 0.0461], ["Ge", 0.1221, 0.8568, 0.0405], ["Ge", 0.3813, 0.6319, 0.0509], ["Ge", 0.6331, 0.3847, 0.0407], ["Ge", 0.8823, 0.1302, 0.0532], ["Ge", 0.6317, 0.875, 0.0458], ["Ge", 0.8962, 0.6419, 0.0403], ["Ge", 0.0366, 0.2256, 0.0126], ["Ge", 0.2346, 0.9965, 0.9905], ["Ge", 0.0433, 0.7222, 0.9769], ["Ge", 0.2502, 0.5156, 0.0093], ["Ge", 0.5201, 0.2219, 0.0072], ["Ge", 0.7441, 0.0287, 0.0098], ["Ge", 0.5171, 0.7331, 0.0045], ["Ge", 0.7418, 0.5391, 0.9979], ["O", 0.4016, 0.9777, 0.6984], ["Si", 0.7555, 0.4693, 0.9002], ["O", 0.1637, 0.7542, 0.5901], ["Si", 0.1745, 0.7927, 0.7734], ["O", 0.6384, 0.1047, 0.6214], ["O", 0.3419, 0.0578, 0.5269], ["O", 0.213, 0.3186, 0.93], ["O", 0.6689, 0.5982, 0.7223], ["Y", 0.9962, 0.4107, 0.7364], ["O", 0.8135, 0.7845, 0.6757], ["O", 0.6119, 0.4288, 0.5676], ["Si", 0.3476, 0.3562, 0.9361], ["Si", 0.3079, 0.4766, 0.6406], ["O", 0.4392, 0.7838, 0.9605], ["O", 0.5616, 0.1456, 0.5499], ["O", 0.4368, 0.6252, 0.8989], ["O", 0.412, 0.5936, 0.7541], ["O", 0.6174, 0.4924, 0.8928], ["O", 0.3834, 0.9862, 0.8375], ["O", 0.1507, 0.1203, 0.5663], ["Si", 0.1016, 0.1801, 0.6088], ["Si", 0.3025, 0.2113, 0.6691], ["Si", 0.1153, 0.8078, 0.6318], ["Si", 0.3403, 0.6535, 0.7165], ["O", 0.2185, 0.8631, 0.662], ["O", 0.0807, 0.3168, 0.5993], ["O", 0.9649, 0.6788, 0.534], ["O", 0.8377, 0.6844, 0.8039], ["Si", 0.3855, 0.1287, 0.8325], ["Si", 0.8884, 0.5855, 0.5614], ["O", 0.9846, 0.5243, 0.5917], ["O", 0.5093, 0.7053, 0.5776], ["Si", 0.4861, 0.5097, 0.876], ["O", 0.5476, 0.5515, 0.4838], ["O", 0.7436, 0.4109, 0.7074], ["O", 0.381, 0.3735, 0.4662], ["Si", 0.6105, 0.0699, 0.7987], ["Si", 0.4252, 0.1141, 0.9224], ["O", 0.7389, 0.4787, 0.7938], ["O", 0.1332, 0.9223, 0.7574], ["O", 0.1889, 0.1508, 0.6479], ["Y", 0.8489, 0.8469, 0.5476], ["O", 0.8646, 0.2166, 0.8295], ["O", 0.1561, 0.6081, 0.9804], ["O", 0.1574, 0.1306, 0.0026], ["O", 0.7267, 0.7626, 0.5012], ["O", 0.4141, 0.1635, 0.6425], ["O", 0.1634, 0.9491, 0.8629], ["Si", 0.6889, 0.1228, 0.5738], ["Y", 0.6259, 0.6253, 0.5366], ["O", 0.2328, 0.711, 0.4927], ["Si", 0.7251, 0.3609, 0.5435], ["O", 0.8118, 0.9933, 0.6514], ["O", 0.3616, 0.1687, 0.8816], ["Si", 0.7233, 0.8845, 0.6593], ["O", 0.9692, 0.4909, 0.7981], ["O", 0.2858, 0.1745, 0.8016], ["O", 0.403, 0.4055, 0.8942], ["O", 0.4125, 0.7566, 0.6938], ["Si", 0.7213, 0.5326, 0.6798], ["O", 0.6922, 0.3104, 0.4978], ["O", 0.518, 0.166, 0.8187], ["Si", 0.0687, 0.4439, 0.6217], ["Si", 0.9332, 0.7304, 0.7709], ["O", 0.0388, 0.7144, 0.6603], ["O", 0.0123, 0.9072, 0.6213], ["O", 0.5805, 0.3181, 0.6425], ["O", 0.5463, 0.0519, 0.9095], ["O", 0.2076, 0.218, 0.4918], ["O", 0.7751, 0.3303, 0.8947], ["O", 0.8467, 0.5708, 0.6613], ["O", 0.787, 0.6731, 0.5785], ["O", 0.6365, 0.1292, 0.9892], ["Si", 0.2633, 0.2631, 0.7615], ["O", 0.7261, 0.1207, 0.7774], ["Si", 0.2859, 0.8885, 0.8491], ["O", 0.9702, 0.9301, 0.9051], ["O", 0.1121, 0.0068, 0.4974], ["O", 0.5509, 0.824, 0.8882], ["O", 0.352, 0.0347, 0.9542], ["O", 0.542, 0.0417, 0.4815], ["Si", 0.8539, 0.9955, 0.9217], ["O", 0.8121, 0.4762, 0.5396], ["O", 0.9372, 0.6463, 0.729], ["O", 0.9023, 0.8874, 0.4758], ["Si", 0.5351, 0.006, 0.7138], ["O", 0.5193, 0.9224, 0.5527], ["O", 0.879, 0.2731, 0.7483], ["O", 0.8341, 0.5402, 0.867], ["O", 0.4421, 0.2427, 0.9509], ["O", 0.0457, 0.4405, 0.67], ["O", 0.3347, 0.3815, 0.7757], ["O", 0.5526, 0.411, 0.7567], ["O", 0.1571, 0.9173, 0.9495], ["Si", 0.4847, 0.0416, 0.5281], ["O", 0.3178, 0.1996, 0.7194], ["O", 0.8961, 0.3691, 0.4621], ["O", 0.5372, 0.9976, 0.764], ["Si", 0.5249, 0.8368, 0.5932], ["Si", 0.4399, 0.7617, 0.9101], ["Si", 0.9132, 0.6844, 0.6801], ["Si", 0.0874, 0.2547, 0.9224], ["O", 0.6551, 0.8496, 0.6164], ["O", 0.3073, 0.5633, 0.6799], ["O", 0.7939, 0.5036, 0.9479], ["O", 0.7594, 0.2511, 0.5728], ["O", 0.3894, 0.8688, 0.4602], ["O", 0.9765, 0.1295, 0.6247], ["O", 0.0029, 0.2797, 0.9629], ["O", 0.0017, 0.008, 0.6973], ["Si", 0.8595, 0.1738, 0.7811], ["Si", 0.4402, 0.4725, 0.7785], ["O", 0.7391, 0.9255, 0.9078], ["O", 0.2909, 0.3499, 0.6606], ["O", 0.6304, 0.5345, 0.6415], ["O", 0.7701, 0.0175, 0.558], ["O", 0.2731, 0.8032, 0.8095], ["Y", 0.1531, 0.6213, 0.5423], ["Si", 0.5599, 0.4352, 0.6158], ["O", 0.8519, 0.9871, 0.9728], ["O", 0.1989, 0.5068, 0.6091], ["O", 0.3557, 0.4409, 0.9766], ["O", 0.323, 0.8187, 0.8909], ["O", 0.4251, 0.4759, 0.612], ["O", 0.2224, 0.7093, 0.7366], ["Si", 0.8768, 0.2451, 0.8773], ["Si", 0.1039, 0.978, 0.9073], ["Si", 0.6784, 0.4708, 0.7486], ["O", 0.1312, 0.2958, 0.7548], ["O", 0.5744, 0.1369, 0.6984], ["Si", 0.0012, 0.9696, 0.746], ["O", 0.1135, 0.1176, 0.9149], ["Si", 0.6171, 0.948, 0.884], ["O", 0.8575, 0.1292, 0.9063], ["Si", 0.9515, 0.0103, 0.6501], ["Si", 0.3598, 0.8695, 0.6688], ["O", 0.9591, 0.071, 0.7771], ["O", 0.0828, 0.491, 0.498], ["Si", 0.5534, 0.1808, 0.6508], ["O", 0.9085, 0.862, 0.7538], ["Si", 0.8519, 0.5441, 0.8162], ["O", 0.4721, 0.5098, 0.8263], ["O", 0.0606, 0.7305, 0.7936], ["O", 0.6462, 0.9841, 0.8371], ["Si", 0.2051, 0.0992, 0.5202], ["O", 0.0075, 0.3025, 0.8848], ["O", 0.6279, 0.9116, 0.6951], ["O", 0.4241, 0.8822, 0.6245], ["O", 0.6213, 0.6323, 0.9845]]}, "structure_after_r2scan": {"lattice_angstrom": [[11.361, 0.0, 0.0], [0.0, 11.361, 0.0], [0.0, 0.0, 31.963]], "sites_fractional": [["Ge", 0.0044, 0.9827, 0.4491], ["Ge", 0.2666, 0.2772, 0.444], ["Ge", 0.0008, 0.4774, 0.4485], ["Ge", 0.2712, 0.7637, 0.4438], ["Ge", 0.4769, 0.9749, 0.4347], ["Ge", 0.7602, 0.2916, 0.446], ["Ge", 0.4773, 0.4785, 0.4411], ["Ge", 0.7779, 0.7882, 0.4502], ["Ge", 0.1271, 0.3779, 0.3978], ["Ge", 0.3675, 0.1279, 0.399], ["Ge", 0.1267, 0.8702, 0.3997], ["Ge", 0.3731, 0.6231, 0.3983], ["Ge", 0.6209, 0.3782, 0.3964], ["Ge", 0.8762, 0.128, 0.4081], ["Ge", 0.6349, 0.8745, 0.3987], ["Ge", 0.8814, 0.6281, 0.4079], ["Ge", 0.9989, 0.2469, 0.3579], ["Ge", 0.2459, 0.0005, 0.3555], ["Ge", 0.998, 0.7465, 0.3572], ["Ge", 0.2498, 0.5017, 0.3543], ["Ge", 0.4987, 0.2468, 0.355], ["Ge", 0.7565, 0.0063, 0.3573], ["Ge", 0.5039, 0.7472, 0.3562], ["Ge", 0.7543, 0.5079, 0.3579], ["Ge", 0.125, 0.125, 0.311], ["Ge", 0.375, 0.375, 0.311], ["Ge", 0.125, 0.625, 0.311], ["Ge", 0.375, 0.875, 0.311], ["Ge", 0.625, 0.125, 0.311], ["Ge", 0.875, 0.375, 0.311], ["Ge", 0.625, 0.625, 0.311], ["Ge", 0.875, 0.875, 0.311], ["Ge", 0.0, 0.0, 0.2666], ["Ge", 0.25, 0.25, 0.2666], ["Ge", 0.0, 0.5, 0.2666], ["Ge", 0.25, 0.75, 0.2666], ["Ge", 0.5, 0.0, 0.2666], ["Ge", 0.75, 0.25, 0.2666], ["Ge", 0.5, 0.5, 0.2666], ["Ge", 0.75, 0.75, 0.2666], ["Ge", 0.125, 0.375, 0.2222], ["Ge", 0.375, 0.125, 0.2222], ["Ge", 0.125, 0.875, 0.2222], ["Ge", 0.375, 0.625, 0.2222], ["Ge", 0.625, 0.375, 0.2222], ["Ge", 0.875, 0.125, 0.2222], ["Ge", 0.625, 0.875, 0.2222], ["Ge", 0.875, 0.625, 0.2222], ["Ge", 0.0, 0.25, 0.1777], ["Ge", 0.25, 0.0, 0.1777], ["Ge", 0.0, 0.75, 0.1777], ["Ge", 0.25, 0.5, 0.1777], ["Ge", 0.5, 0.25, 0.1777], ["Ge", 0.75, 0.0, 0.1777], ["Ge", 0.5, 0.75, 0.1777], ["Ge", 0.75, 0.5, 0.1777], ["Ge", 0.125, 0.125, 0.1333], ["Ge", 0.375, 0.375, 0.1333], ["Ge", 0.125, 0.625, 0.1333], ["Ge", 0.375, 0.875, 0.1333], ["Ge", 0.625, 0.125, 0.1333], ["Ge", 0.875, 0.375, 0.1333], ["Ge", 0.625, 0.625, 0.1333], ["Ge", 0.875, 0.875, 0.1333], ["Ge", 0.0054, 0.9912, 0.0883], ["Ge", 0.2566, 0.2447, 0.0895], ["Ge", 0.9943, 0.5024, 0.0881], ["Ge", 0.2481, 0.7534, 0.0892], ["Ge", 0.502, 0.997, 0.089], ["Ge", 0.7452, 0.2587, 0.0887], ["Ge", 0.5038, 0.4953, 0.0883], ["Ge", 0.7541, 0.747, 0.0866], ["Ge", 0.1276, 0.3742, 0.0489], ["Ge", 0.3591, 0.0996, 0.0442], ["Ge", 0.1132, 0.8513, 0.04], ["Ge", 0.3756, 0.6257, 0.0485], ["Ge", 0.6257, 0.3807, 0.0373], ["Ge", 0.8751, 0.1273, 0.051], ["Ge", 0.6248, 0.8737, 0.0427], ["Ge", 0.8907, 0.6391, 0.0389], ["Ge", 0.0268, 0.2227, 0.0095], ["Ge", 0.2149, 0.989, 0.9881], ["Ge", 0.035, 0.7147, 0.9776], ["Ge", 0.2427, 0.5096, 0.0064], ["Ge", 0.5076, 0.215, 0.0057], ["Ge", 0.7341, 0.0308, 0.0062], ["Ge", 0.5083, 0.7297, 0.0015], ["Ge", 0.7331, 0.5377, 0.9945], ["O", 0.3769, 0.9782, 0.6952], ["Si", 0.7356, 0.4664, 0.8962], ["O", 0.1354, 0.7639, 0.5846], ["Si", 0.1434, 0.7866, 0.7709], ["O", 0.6163, 0.1077, 0.6173], ["O", 0.3253, 0.0704, 0.5208], ["O", 0.1947, 0.3097, 0.9255], ["O", 0.6415, 0.5983, 0.7155], ["Y", 0.9687, 0.3987, 0.7311], ["O", 0.7887, 0.7839, 0.6689], ["O", 0.5864, 0.4273, 0.5623], ["Si", 0.3301, 0.3436, 0.9327], ["Si", 0.2865, 0.4776, 0.6372], ["O", 0.425, 0.772, 0.9571], ["O", 0.5437, 0.1559, 0.5461], ["O", 0.4093, 0.6133, 0.8952], ["O", 0.3808, 0.595, 0.7528], ["O", 0.5974, 0.4893, 0.8885], ["O", 0.3561, 0.9749, 0.8296], ["O", 0.1289, 0.1224, 0.562], ["Si", 0.0797, 0.1816, 0.6049], ["Si", 0.2805, 0.2101, 0.6652], ["Si", 0.0893, 0.8121, 0.6277], ["Si", 0.3095, 0.652, 0.7146], ["O", 0.1928, 0.8659, 0.6576], ["O", 0.0614, 0.3182, 0.5942], ["O", 0.945, 0.6781, 0.5281], ["O", 0.8032, 0.6806, 0.7974], ["Si", 0.3612, 0.1176, 0.8292], ["Si", 0.8703, 0.5887, 0.5575], ["O", 0.9662, 0.5247, 0.5867], ["O", 0.4855, 0.7129, 0.5713], ["Si", 0.4642, 0.4994, 0.8729], ["O", 0.5469, 0.5539, 0.4801], ["O", 0.7139, 0.4091, 0.7016], ["O", 0.3756, 0.3751, 0.4632], ["Si", 0.5883, 0.0595, 0.7967], ["Si", 0.4044, 0.1007, 0.9199], ["O", 0.7067, 0.4757, 0.7874], ["O", 0.1063, 0.9171, 0.754], ["O", 0.1663, 0.1505, 0.6438], ["Y", 0.8324, 0.8531, 0.5473], ["O", 0.8448, 0.2386, 0.8218], ["O", 0.1486, 0.6021, 0.9773], ["O", 0.1448, 0.1288, 0.9958], ["O", 0.7115, 0.7697, 0.4995], ["O", 0.3911, 0.1591, 0.6384], ["O", 0.1419, 0.9388, 0.8601], ["Si", 0.6697, 0.1285, 0.5706], ["Y", 0.6109, 0.6302, 0.5351], ["O", 0.223, 0.712, 0.4906], ["Si", 0.7041, 0.3642, 0.5398], ["O", 0.7876, 0.9963, 0.6479], ["O", 0.3375, 0.1504, 0.8787], ["Si", 0.6994, 0.8865, 0.6546], ["O", 0.9362, 0.4894, 0.7895], ["O", 0.2659, 0.1716, 0.7978], ["O", 0.3877, 0.3901, 0.8905], ["O", 0.3804, 0.7559, 0.6918], ["Si", 0.6983, 0.5315, 0.6743], ["O", 0.6801, 0.3129, 0.4935], ["O", 0.4947, 0.1546, 0.8162], ["Si", 0.0485, 0.4442, 0.6175], ["Si", 0.9014, 0.7312, 0.7665], ["O", 0.0132, 0.7144, 0.6539], ["O", 0.9854, 0.9114, 0.6176], ["O", 0.5521, 0.3185, 0.6379], ["O", 0.5228, 0.0355, 0.9054], ["O", 0.188, 0.2283, 0.4885], ["O", 0.7561, 0.3266, 0.8918], ["O", 0.8249, 0.5691, 0.6565], ["O", 0.7729, 0.6788, 0.5758], ["O", 0.6221, 0.1254, 0.9851], ["Si", 0.2381, 0.2595, 0.7583], ["O", 0.7046, 0.114, 0.7771], ["Si", 0.2629, 0.8777, 0.8456], ["O", 0.948, 0.9228, 0.9005], ["O", 0.1014, 0.0134, 0.4916], ["O", 0.5341, 0.806, 0.884], ["O", 0.3349, 0.0205, 0.9522], ["O", 0.5304, 0.044, 0.4796], ["Si", 0.8325, 0.9925, 0.9153], ["O", 0.7889, 0.4816, 0.5363], ["O", 0.9112, 0.6512, 0.7237], ["O", 0.8908, 0.8901, 0.4729], ["Si", 0.5115, 0.0049, 0.7102], ["O", 0.4926, 0.933, 0.5509], ["O", 0.8506, 0.2592, 0.7391], ["O", 0.8094, 0.5328, 0.8603], ["O", 0.422, 0.2296, 0.9473], ["O", 0.0232, 0.4383, 0.6654], ["O", 0.3038, 0.3818, 0.7714], ["O", 0.519, 0.4135, 0.7493], ["O", 0.1351, 0.9134, 0.9465], ["Si", 0.467, 0.0508, 0.5251], ["O", 0.2951, 0.2014, 0.7153], ["O", 0.8875, 0.372, 0.4571], ["O", 0.5186, 0.9919, 0.7598], ["Si", 0.5007, 0.8419, 0.5896], ["Si", 0.4212, 0.7495, 0.9069], ["Si", 0.8887, 0.685, 0.6751], ["Si", 0.0672, 0.2478, 0.9189], ["O", 0.634, 0.854, 0.6105], ["O", 0.2842, 0.5594, 0.6776], ["O", 0.7785, 0.5053, 0.9428], ["O", 0.7412, 0.2562, 0.5695], ["O", 0.3817, 0.8684, 0.4561], ["O", 0.9538, 0.1324, 0.621], ["O", 0.9846, 0.273, 0.9597], ["O", 0.9776, 0.0106, 0.6945], ["Si", 0.8353, 0.173, 0.7769], ["Si", 0.4108, 0.4711, 0.7753], ["O", 0.7189, 0.9151, 0.9049], ["O", 0.2712, 0.3473, 0.6537], ["O", 0.6131, 0.5337, 0.6341], ["O", 0.7501, 0.0237, 0.5536], ["O", 0.2428, 0.7904, 0.8067], ["Y", 0.1346, 0.6252, 0.5395], ["Si", 0.5356, 0.435, 0.6109], ["O", 0.8365, 0.0032, 0.9659], ["O", 0.1777, 0.51, 0.6057], ["O", 0.3412, 0.4312, 0.9722], ["O", 0.3075, 0.8123, 0.8872], ["O", 0.4029, 0.4823, 0.6079], ["O", 0.1876, 0.704, 0.7328], ["Si", 0.8561, 0.2447, 0.8712], ["Si", 0.0814, 0.9707, 0.9043], ["Si", 0.6463, 0.4709, 0.7424], ["O", 0.1047, 0.2861, 0.7503], ["O", 0.5513, 0.1359, 0.6947], ["Si", 0.9758, 0.9695, 0.7434], ["O", 0.0889, 0.1109, 0.9097], ["Si", 0.5964, 0.9325, 0.881], ["O", 0.831, 0.1179, 0.8925], ["Si", 0.9272, 0.0148, 0.6476], ["Si", 0.3336, 0.8696, 0.6663], ["O", 0.9364, 0.0703, 0.7753], ["O", 0.0755, 0.4924, 0.4941], ["Si", 0.5296, 0.1804, 0.6473], ["O", 0.8796, 0.8638, 0.7494], ["Si", 0.8205, 0.5403, 0.8097], ["O", 0.4491, 0.5003, 0.8229], ["O", 0.0265, 0.7292, 0.7905], ["O", 0.6216, 0.968, 0.8334], ["Si", 0.1874, 0.1079, 0.5163], ["O", 0.9875, 0.2964, 0.881], ["O", 0.6008, 0.9106, 0.6892], ["O", 0.4009, 0.8784, 0.6224], ["O", 0.6139, 0.6323, 0.9808]]}, "definitions": "The barrier for holes is the channel's valence edge less the insulator's, and that for electrons is the insulator's conduction edge less the channel's. By our own rule, the glass's valence edge passes over one filled level for every 20 anions, which in oxides usually puts it 0.2 to 0.7 eV under the highest, and with nitrogen can put it further. Its conduction edge passes over up to as many empty levels that are spread over fewer than ten atoms.", "run_times": ["r²SCAN and HSE06 on the channel's crystal in our DFT code (8 atoms): 44 s on 16 vCPUs (Intel Xeon).", "melt, quench and vibrations of the glass with PET-MAD, 6 runs (115 atoms): 2,351 to 2,452 s each on 4 vCPUs (AMD EPYC).", "r²SCAN relaxation of the glass in our DFT code, 6 runs (115 atoms): 103 to 440 s each on 16 vCPUs (AMD EPYC).", "levels of the glass in our DFT code, once with HSE06 and twice with dielectric-dependent PBE0, 6 runs (115 atoms): 226 to 365 s each on 16 vCPUs (AMD EPYC).", "melt and quench of the insulator on the channel with PET-MAD, 10 runs (237 atoms): 557 to 1,557 s each on 16 vCPUs (AMD EPYC, Intel Xeon).", "r²SCAN relaxation of the stack in our DFT code, 10 runs (237 atoms): 223 to 497 s each on 16 vCPUs (AMD EPYC, Intel Xeon)."]}